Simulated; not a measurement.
{"formula": "Rb2AsI5", "space_group": "I4mm", "property": "Bader charges", "method": {"name": "r²SCAN+rVV10, with Bader's analysis of the density", "program": "our DFT code", "known_error": "In our tests on over 100 crystals, our DFT code's and VASP's mean charges of an element differed by 0.01 e in the median, and by about 0.3 e at most, in perchlorates, where our DFT code's match a calculation with all the electrons."}, "notes": ["Sites are numbered by element in the order of the structure's list, and are given only where an element's atoms differ by 0.05 e or more.", "A Bader charge is not an oxidation state: in a salt it's usually smaller, and in an alloy it also counts how the atoms share the space.", "Our own script averages the atoms' charges, and gives any maximum of the density on a bond between two like atoms of a non-metal or metalloid to those atoms.", "The values leave out spin–orbit coupling.", "The remaining notes are on the crystal's structure and ground state.", "The gap of a halide in r²SCAN+rVV10 is typically 25 to 35% too narrow, by our tests.", "With spin–orbit coupling a gap in r²SCAN+rVV10 is usually too narrow, so it needn't be nearer the real one than the gap without."], "structure": {"cell": {"a": 8.454, "c": 9.993}, "sites": [["Rb", "4b", 0, 0.5, 0], ["As", "2a", 0, 0, 0.2319], ["I", "2a", 0, 0, 0.9761], ["I", "8c", 0.2401, 0.2401, 0.2507]], "relaxed_in": "r²SCAN+rVV10", "starting_structure": "a calculated one from the Alexandria database"}, "values": {"mean_charges_e": {"Rb": 0.85, "As": 0.62, "I": -0.47}, "charges_of_unlike_sites_e": {"I1": -0.22, "I2": -0.53}, "mean_basin_volumes_Å3": {"Rb": 31.3, "As": 21.1, "I": 50.6}}, "ground_state": {"method": "r²SCAN+rVV10", "program": "our DFT code", "energy_above_hull_meV_per_atom": 41, "magnetic_order": "none"}, "notes_on_the_results": {"notes": ["The basins leave out 6% of the cell, where the density is under 0.001 electrons per bohr³."]}, "run_times": {"this_property": ["Our DFT code, r²SCAN+rVV10 single point with Bader charges (8 atoms, 5×5×5 k-mesh): 39 s on 4 vCPUs (Intel Xeon)."]}}